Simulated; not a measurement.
{"formula": "La2PdPtO6", "space_group": "C2/m", "property": "lattice thermal conductivity", "of": {"temperature_K": 300}, "method": {"name": "harmonic phonons by finite displacements in r²SCAN", "program": "Our DFT code for the forces and phonopy 4.13 for the interpolation, with our own scripts for the force constants and sums", "known_error": "In our tests of r²SCAN, 11 of 136 crystals with a measured structure had an imaginary mode, and in 7 crystals whose lowest mode was at 20i to 73i cm⁻¹, VASP's lay within 9 cm⁻¹ of it."}, "notes": ["Wavevectors q are in the reciprocal axes of the conventional cell.", "The values leave out spin–orbit coupling."], "caution": "Some of these results are doubtful; see the notes after them.", "structure": {"cell": {"a": 10.638, "b": 5.369, "c": 5.138, "beta": 112.42}, "sites": [["La", "4i", 0.2344, 0, 0.7194], ["Pd", "2a", 0, 0, 0], ["Pt", "2d", 0, 0.5, 0.5], ["O", "4i", 0.3048, 0, 0.2145], ["O", "8j", 0.0805, 0.2487, 0.3144]], "relaxed_in": "r²SCAN", "starting_structure": "a calculated one from the Alexandria database"}, "values": {"conductivity_W_per_m_K": null}, "ground_state": {"method": "r²SCAN", "program": "our DFT code", "energy_above_hull_meV_per_atom": 58, "magnetic_order": "none"}, "notes_on_the_results": {"notes": ["No conductivity was calculated, since the Boltzmann equation needs every phonon to be real.", "There are imaginary modes at 1 of the 6 wavevectors that were calculated. The lowest calculated mode is 44i cm⁻¹ at the zone-boundary point q = (1, 0, 0). It has 73% of its kinetic energy on La and 27% on O, and moves the atoms mostly along b. O moves furthest. So the crystal would distort at 0 K, unless zero-point motion prevents it. Heat can make such a structure stable, which harmonic phonons can't show.", "The remaining notes are on the crystal's structure and ground state.", "In our tests on compounds of Rh, Ir, Pd, Pt or Au with oxygen or a halogen, so narrow a gap in r²SCAN was typically 45 to 65% narrower than HSE06's, which may itself be too wide."]}, "run_times": {"this_property": ["Our DFT code, r²SCAN single point, 85 runs: from 9 s (10 atoms, 480 k-points) to 45 s (20 atoms, 240 k-points) on 16 vCPUs, summing to 43 min.", "Our DFT code, r²SCAN DFPT permittivity and Born charges with their ground state (10 atoms, 180 k-points, further k-points of its own for the field's response): 38 s on 16 vCPUs (AMD EPYC).", "phonopy, phonon spectrum and thermal properties from given force constants (10 atoms): 5 s on 4 vCPUs (AMD EPYC).", "phonopy, phonon density of states from given force constants (10 atoms): 3 s on 4 vCPUs (AMD EPYC).", "Together these used 12 vCPU-hours."]}}